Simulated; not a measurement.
{"film": "amorphous In–Zn oxide (In:Zn = 2:1)", "defect": "an oxygen vacancy", "method": "Plane-wave PAW DFT in VASP 6.6.1, with the potentials In_d, Ga_d_GW, Zn, O and H, at 450 eV, in a periodic amorphous cell of about 72 metal atoms, made self-consistent at the one k-point (¼, ¼, ¼). Each run begins with a rough one in PBEsol, which in a charged cell gives a BRMIX warning, as it starts from neutral atoms. Every run is a single point at a structure that r²SCAN relaxed in our DFT code, in a cell that a learned potential had quenched. A defect's structure is a minimum from a search about one site. It needn't be the lowest there, nor its charge the stable one. The cell has one defect for about 100 O, and a uniform background cancels any charge. Its O are matched to the perfect film's by the least movement, which also names any vacant site, and a distance from the defect is from the nearest of that site and its H. The O K edge is the absorption of X-rays by one O's 1s electron, in the dipole approximation, as the mean of three polarisations. The cell is made self-consistent, without spin, with a whole 1s electron or half of one taken from that O and from the cell, in the meta-GGA r²SCAN or LAK. With that density held, the empty levels are found at four special k-points. A line's energy is its level, plus the cost in total energy of the whole hole in the same functional, plus one constant for each method, which puts crystalline ZnO's highest peak at 537.6 eV, the median of seven published spectra, which span 1.1 eV. Lines are Gaussians, 1 eV wide at half height, and there are no vibrations or excitations of a second electron. Everything is for 528 to 548 eV. The edge is where the cross-section first reaches 0.25 Mb, the mean energy is weighted by it, and a peak is a maximum that stands out by 3% of the highest. An initial-state shift is the depth of r²SCAN's 1s level with no hole, less the mean in the perfect cell. For that, the levels of the half of the atoms that lie furthest from the defect are aligned with the perfect cell's. The O is the hydroxyl's, or at a vacancy the one within 4 Å whose level the vacancy changes most, up or down. It's compared with the O at the same site of the perfect film. A film's spectrum would be the mean over all its O. The initial-state shifts aren't corrected for the charged defect's periodic images or background. In, Ga and Zn count as bonded to O within 2.65, 2.35 and 2.5 Å, and to H within 2.45, 2.2 and 2.25, and H to O within 1.3.", "film's_making": "The film is modelled by 8 cubic, periodic and stoichiometric cells of 168 atoms, with no surface and no hydrogen of their own. A learned potential cooled each from a melt, at 30 K/ps from 1,900 to 700 K, at no pressure. Most compositions were cooled more slowly, but those like this one then tend to crystallise. r²SCAN relaxed the cells to zero pressure, though a cube keeps a shear stress of about 1 GPa, and aged them: it put a vacancy (neutral, and +2) or a proton at each O, or a hydride beside each metal atom, relaxed, undid that and relaxed again, and kept any form that was over 0.04 eV lower with no O–O or metal–metal bond. A wider search can still find lower ones. A sputtered or ALD film isn't made so, and its structure may differ.", "known_errors": "At three sites in r²SCAN with a whole hole, a 3×3×3 mesh in place of the four k-points changed the cross-section by 1% on average, and moved the edge and peaks by at most 0.1 eV, though a faint peak can come or go. No larger cell was tried, and no second code has repeated a spectrum.", "lab_check": "Six measured peaks of crystalline β-Ga₂O₃, In₂O₃ and Mg(OH)₂ were compared with our nearest ones. On the scale that we had fixed beforehand, from the highest peaks of ZnO and MgO, r²SCAN's with a whole hole were 1.0 eV off on average, or 30% of the peaks' spacing, which misses our bar of 15%. That matched different peaks of MgO, so after seeing the spectra we set the scale here on ZnO alone. On it the miss is 0.5 eV (15%) with a whole hole in either functional, which is no fresh test. Half a hole does as well on the oxides, but gives no separate first peak in the hydroxide. The heights weren't checked, and we found no measured spectrum of a film like these or of a defect.", "series": "O K edges: oxygen vacancies in amorphous In–Zn oxide (In:Zn = 2:1)", "cell": {"name": "cell 3, site 109", "atoms_with_no_defect": "In48 Zn24 O96", "side_Å": 13.03, "film's_density_g/cm³": 6.48}, "charge": "+2", "metals_about_the_vacant_site_in_the_perfect_film": "In3", "atoms_within_4_Å_of_the_defect_or_described_below,_by_their_numbers_in_this_cell,_xyz_in_Å": "the vacant site: 0.00 0.00 0.00; In 43: -1.84 -1.35 -0.45; O 162: -1.60 -0.66 1.81; In 38: 2.12 -0.37 1.61; O 131: 0.89 1.23 2.29; O 159: 1.20 2.44 -0.55; In 24: -1.14 1.44 2.10; Zn 65: -0.67 2.53 -1.17; O 145: -0.57 -2.81 0.14; Zn 70: -0.05 0.41 -3.01; O 84: 1.81 0.07 -2.44; O 161: 2.66 -1.60 0.03; O 152: -3.05 0.34 -0.51; O 163: -1.51 -0.87 -2.59; O 102: -1.60 2.77 0.54; O 79: 1.09 -2.16 2.34; In 2: 2.99 1.61 -1.22; O 147: -1.32 1.94 -2.85; In 6: -1.01 -2.63 2.41; O 140: 3.35 1.27 0.98; In 45: 1.52 -3.40 0.40; In 25: 2.00 2.93 1.46", "about_this_form": ["The film doesn't go back once this defect is undone, so its changes include a lasting rearrangement."], "O": "atom 162", "is": "the most changed O within 4 Å", "neighbours_(and_how_many_O_each_metal_has)": "In at 2.15 Å (6 O), In at 2.17 Å (5 O), In at 2.28 Å (6 O), In at 2.37 Å (5 O)", "from_the_defect_Å": 2.5, "in_the_perfect_film": "In at 2.05 Å (6 O), In at 2.09 Å (5 O), In at 2.13 Å (6 O), In at 2.45 Å (6 O)", "moved_from_there_Å": 0.33, "initial-state_shift_in_r²SCAN_eV": 0.05, "of_which_the_change_from_the_perfect_film_eV": 0.44, "absorption_in_the_perfect_film": {"cross-section_in_Mb_at_every_0.5_eV_from_528_eV": {"r²SCAN, whole hole": "0.00 0.00 0.00 0.00 0.01 0.04 0.10 0.20 0.33 0.53 0.77 1.00 0.94 0.71 0.61 0.54 0.51 0.56 0.70 0.75 0.69 0.77 0.88 0.88 0.76 0.62 0.49 0.43 0.39 0.33 0.31 0.33 0.35 0.32 0.28 0.27 0.29 0.33 0.36 0.38 0.40", "r²SCAN, half a hole": "0.00 0.00 0.00 0.02 0.04 0.09 0.15 0.23 0.35 0.51 0.77 1.02 0.98 0.81 0.67 0.59 0.57 0.69 0.81 0.75 0.78 0.93 1.04 1.03 0.97 0.83 0.70 0.62 0.50 0.41 0.39 0.42 0.41 0.36 0.33 0.32 0.35 0.38 0.40 0.42 0.45", "LAK, whole hole": "0.00 0.00 0.00 0.00 0.02 0.06 0.12 0.22 0.34 0.52 0.72 0.95 0.92 0.71 0.60 0.54 0.50 0.54 0.68 0.71 0.64 0.73 0.84 0.84 0.74 0.61 0.49 0.42 0.39 0.34 0.32 0.33 0.34 0.30 0.27 0.26 0.29 0.33 0.36 0.37 0.40"}, "peaks_in_eV_(and_Mb)": {"r²SCAN, whole hole": "533.6 (1.02), 537.3 (0.76), 539.2 (0.90), 544.0 (0.35)", "r²SCAN, half a hole": "533.6 (1.04), 537.0 (0.81), 539.2 (1.05), 543.7 (0.43)", "LAK, whole hole": "533.7 (0.98), 537.3 (0.72), 539.2 (0.86)"}, "edge_eV": {"r²SCAN, whole hole": 531.72, "r²SCAN, half a hole": 531.58, "LAK, whole hole": 531.65}, "mean_energy_eV": {"r²SCAN, whole hole": 538.51, "r²SCAN, half a hole": 538.69, "LAK, whole hole": 538.51}}, "absorption_with_the_defect": {"cross-section_in_Mb_at_every_0.5_eV_from_528_eV": {"r²SCAN, whole hole": "0.00 0.00 0.00 0.00 0.02 0.07 0.21 0.44 0.69 0.88 0.92 0.93 0.87 0.70 0.60 0.51 0.44 0.47 0.55 0.65 0.64 0.64 0.76 0.81 0.72 0.61 0.47 0.38 0.34 0.32 0.32 0.32 0.29 0.28 0.29 0.31 0.31 0.31 0.34 0.40 0.44", "r²SCAN, half a hole": "0.00 0.00 0.00 0.02 0.05 0.14 0.29 0.48 0.71 0.85 0.94 1.09 1.03 0.86 0.73 0.61 0.56 0.60 0.70 0.71 0.68 0.79 0.93 0.96 0.93 0.80 0.63 0.50 0.43 0.40 0.39 0.36 0.35 0.35 0.35 0.34 0.33 0.36 0.41 0.46 0.48", "LAK, whole hole": "0.00 0.00 0.00 0.00 0.02 0.09 0.26 0.49 0.70 0.82 0.84 0.88 0.86 0.72 0.60 0.50 0.43 0.45 0.53 0.62 0.61 0.60 0.72 0.78 0.70 0.59 0.47 0.37 0.33 0.32 0.32 0.31 0.28 0.27 0.29 0.31 0.31 0.31 0.35 0.41 0.44"}, "peaks_in_eV_(and_Mb)": {"r²SCAN, whole hole": "533.5 (0.93), 537.7 (0.66), 539.4 (0.81)", "r²SCAN, half a hole": "533.6 (1.10), 537.2 (0.72), 539.5 (0.96)", "LAK, whole hole": "533.7 (0.89), 537.6 (0.63), 539.4 (0.78)"}, "edge_eV": {"r²SCAN, whole hole": 531.11, "r²SCAN, half a hole": 530.89, "LAK, whole hole": 530.98}, "mean_energy_eV": {"r²SCAN, whole hole": 538.13, "r²SCAN, half a hole": 538.2, "LAK, whole hole": 538.12}}, "change_from_the_perfect_film_eV": {"edge": {"r²SCAN, whole hole": -0.61, "r²SCAN, half a hole": -0.7, "LAK, whole hole": -0.67}, "mean energy": {"r²SCAN, whole hole": -0.38, "r²SCAN, half a hole": -0.49, "LAK, whole hole": -0.39}}, "run_times": ["r²SCAN ground state, with core levels and field gradients, in VASP, 2 runs (167 to 168 atoms): 779 to 784 s each on 16 vCPUs (Intel Xeon).", "r²SCAN single point with a core hole, and its absorption at that density, in VASP, 2 runs (167 to 168 atoms): 1,701 to 1,938 s each on 16 vCPUs (Intel Xeon).", "r²SCAN single point with half a core hole, and its absorption at that density, in VASP, 2 runs (167 to 168 atoms): 1,806 to 2,383 s each on 16 vCPUs (AMD EPYC, Intel Xeon).", "LAK single point with a core hole, and its absorption at that density, in VASP, 2 runs (167 to 168 atoms): 2,209 to 2,373 s each on 16 vCPUs (AMD EPYC, Intel Xeon).", "LAK ground state, with core levels and field gradients, in VASP, 2 runs (167 to 168 atoms): 573 to 1,156 s each on 16 vCPUs (AMD EPYC, Intel Xeon)."]}